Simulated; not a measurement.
{"formula": "Ca2Pt2Cu", "space_group": "Immm", "property": "relaxed structure and formation energy", "method": {"name": "r²SCAN", "program": "our DFT code", "known_error": "On alloys and other crystals with few anions or none in our tests, it missed measured formation enthalpies by 0.05 eV per atom and volumes by 1.5% on average. Its competing phases and elements may have used any of our builds. Put on one zero, their energies agreed within 0.13 meV per atom in nine of ten, but about one magnetic run in fifty ended in another state."}, "notes": ["A learned potential took the relaxation's first steps, and DFT finished it. No distortion of lower symmetry was looked for, except any that an order of spins or orbitals brings, so the crystal may be unstable against one.", "The values with spin–orbit coupling rest on a further run, with no atom moved. All the others leave it out. In our tests on six compounds, our DFT code and VASP differed by 0.01 eV per atom on average in the coupling's effect on the formation energy.", "The hull is built from a list of measured and predicted phases of these elements, in the same method. Most of those were relaxed by a learned potential and then loosely by DFT, which in a few left the potential's cell as it was.", "In our tests the cohesive energies of 22 transition metals missed by 0.4 eV per atom on average, and a compound carries its elements' errors in proportion.", "The states at the Fermi level are averaged over about 0.1 eV.", "The formation energy is relative to fcc Ca, fcc Pt and fcc Cu.", "Our list of phases has no other structure of this formula, so none was compared."], "structure": {"cell": {"a": 4.256, "b": 5.557, "c": 8.58}, "sites": [["Ca", "4i", 0, 0, 0.303], ["Pt", "4g", 0, 0.2562, 0], ["Cu", "2b", 0, 0.5, 0.5]], "relaxed_in": "r²SCAN", "before_relaxation": {"source": "a calculated one from the Alexandria database", "space_group": "Immm", "cell": {"a": 4.293, "b": 5.63, "c": 8.622}, "sites": [["Ca", "4i", 0, 0, 0.3025], ["Pt", "4g", 0, 0.2575, 0], ["Cu", "2b", 0, 0.5, 0.5]]}}, "values": {"formation_energy_eV_per_atom": -0.828, "energy_above_hull_meV_per_atom": 0, "cohesive_energy_eV_per_atom": 4.71, "band_gap_eV": 0.0, "states_at_fermi_level_per_eV_per_atom": 0.33, "unenhanced_sommerfeld_coefficient_mJ_per_K2_per_mol_of_atoms": 0.78, "density_g_per_cm3": 8.74, "volume_Å3_per_atom": 20.3, "magnetic_order": "none", "formation_energy_with_spin_orbit_eV_per_atom": -0.799, "band_gap_with_spin_orbit_eV": 0.0, "states_at_fermi_level_with_spin_orbit_per_eV_per_atom": 0.34, "dimensions_of_bonding": 3, "is_polar": false, "nearest_neighbours_Å": {"Pt–Cu": 2.56, "Ca–Pt": 2.96}, "neighbours": {"Ca": "6 Pt (2 at 2.96 and 4 at 3.04 Å), 4 Cu (2 at 3.25 and 2 at 3.36 Å) and 5 Ca (1 at 3.38 and 4 at 3.62 Å)", "Pt": "2 Cu at 2.56 Å, 2 Pt at 2.71 and 2.85 Å and 6 Ca (2 at 2.96 and 4 at 3.04 Å)", "Cu": "4 Pt at 2.56 Å and 8 Ca (4 at 3.25 and 4 at 3.36 Å) [icosahedron]"}, "lowest_mixture_of_other_formulas": [{"formula": "CaPtCu", "space_group": "Imma", "share_of_atoms": 0.45, "formation_energy_eV_per_atom": -0.696, "structure_is_from": "Alexandria"}, {"formula": "Ca2Pt3Cu", "space_group": "R-3m", "share_of_atoms": 0.3, "formation_energy_eV_per_atom": -0.889, "structure_is_by_analogy": true}, {"formula": "Ca3Pt2", "space_group": "R-3", "share_of_atoms": 0.25, "formation_energy_eV_per_atom": -0.911, "structure_is_from": "the Materials Project"}], "energy_above_that_mixture_meV_per_atom": -21}, "notes_on_the_results": {"notes": ["The relaxed crystal is itself among the listed phases, one from Alexandria.", "No lower state came from starting with parallel spins."]}, "run_times": {"relaxation_and_ground_state": ["The learned potential PET-MAD, first guess at the structure, which DFT may not use (5 atoms): 12 s on 4 vCPUs (AMD EPYC).", "Our DFT code, r²SCAN single point, 5 runs (5 atoms): from 9 s (320 k-points, light settings) to 16 s (864 k-points) on 4 vCPUs (AMD EPYC), summing to 62 s.", "Our DFT code, r²SCAN relaxation (5 atoms, 432 k-points, 6 steps): 21 s on 4 vCPUs (AMD EPYC).", "Our DFT code, r²SCAN single point with band energies (5 atoms, 576 k-points, bands at 331 k-points): 23 s on 4 vCPUs (AMD EPYC).", "Our DFT code, r²SCAN single point with density of states (5 atoms, 256 k-points, 2,048-point k-mesh for the density of states): 17 s on 4 vCPUs (AMD EPYC).", "Our DFT code, r²SCAN+SOC single point with density of states (5 atoms, 256 k-points, 2,048-point k-mesh for the density of states): 19 s on 16 vCPUs (AMD EPYC).", "Together these used 14 vCPU-minutes."]}}